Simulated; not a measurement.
{"formula": "CeO2", "space_group": "Fm-3m", "property": "the elastic constants, and the bulk, shear and Young's moduli", "method": {"name": "small strains, starting from the crystal as relaxed in LDA", "program": "our DFT code", "run_in": "LDA", "as_run": ["Our DFT code strained the relaxed crystal, in LDA."], "in_general": "The cell is strained slightly along each independent direction, its atoms are relaxed, and the elastic constants are read from the stresses, in the ground state's own method and magnetic order. The moduli are Hill's means for a dense polycrystal at 0 K. They say how a perfect crystal gives at first, and nothing of when it yields or breaks. Our DFT code, VASP or ABINIT gives the forces and stresses, and our own scripts fit the constants to them. Outside our DFT code they also relax the atoms, and they correct VASP's stress for its cutoff."}, "notes": ["Our DFT code strained the relaxed crystal, in LDA."], "structure": {"cell": {"a": 5.358}, "sites": [["Ce", "4a", 0, 0, 0], ["O", "8c", 0.25, 0.25, 0.25]], "relaxed_in": "LDA", "starting_structure": "a measured one from the Crystallography Open Database"}, "values": {"bulk_modulus_in_GPa": 206, "shear_modulus_in_GPa": 88, "Young's_modulus_in_GPa": 230}, "notes_on_the_results": {"notes": ["Elastic constants in GPa (atoms relaxed under strains of about 1%): C₁₁ = 377, C₁₂ = 121, C₄₄ = 67.7.", "A polycrystal, by Hill's mean: bulk modulus 206 GPa, shear modulus 87.6 GPa, Young's modulus 230 GPa, Poisson's ratio 0.31."]}, "run_times": {"this_calculation": ["Our DFT code, LDA relaxation in a fixed cell for the elastic constants, 2 runs (3 atoms, 8×8×8 k-mesh, 3 steps): 9 to 15 s each on 4 vCPUs (Intel Xeon)."]}}